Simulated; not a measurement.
{"formula": "SiO2", "space_group": "C222_1", "property": "relaxed structure and formation energy", "method": {"name": "r²SCAN", "program": "dft", "known_error": "On oxides and halides in our tests, it missed measured formation enthalpies by 0.07 eV per atom and volumes by 1% on average. Its competing phases and elements may have used any of our builds. Put on one zero, their energies agreed within 0.13 meV per atom in nine of ten, but about one magnetic run in fifty ended in another state."}, "notes": ["A learned potential took the relaxation's first steps, and DFT finished it. No distortion of lower symmetry was looked for, except any that an order of spins or orbitals brings, so the crystal may be unstable against one.", "The hull is built from a list of measured and predicted phases of these elements, in the same method. Most of those were relaxed by a learned potential and then loosely by DFT, which in a few left the potential's cell as it was.", "A label such as O1 counts that element's sites, in the structure's order.", "The formation energy is relative to diamond Si and O₂ molecules.", "The gap in r²SCAN is typically 20 to 30% too narrow, by our tests."], "caution": "Some of these results are doubtful; see the notes after them.", "values": {"formation_energy_eV_per_atom": -3.013, "energy_above_hull_meV_per_atom": 9, "cohesive_energy_eV_per_atom": 6.46, "band_gap_eV": 6.33, "gap_is_direct": true, "least_direct_gap_eV": 6.33, "density_g_per_cm3": 2.24, "volume_Å3_per_atom": 14.88, "magnetic_order": "none", "dimensions_of_bonding": 3, "is_polar": false, "nearest_neighbours_Å": {"Si–O": 1.6}, "neighbours": {"Si": "4 O (1 at 1.60 and 3 at 1.61 Å) [SiO₄ tetrahedron]", "O1": "2 Si at 1.61 Å (144° apart)", "O2": "2 Si at 1.60 Å (174° apart)", "O3": "2 Si at 1.61 Å (145° apart)"}, "shortest_distances_of_other_pairs_Å": {"Si–Si": 3.07}, "lowest_mixture_of_other_formulas": [{"formula": "Si6O13", "space_group": "C2/m", "share_of_atoms": 0.745, "formation_energy_eV_per_atom": -2.693, "structure_is_from": "the Materials Project"}, {"formula": "Si5O8", "space_group": "P1", "share_of_atoms": 0.255, "formation_energy_eV_per_atom": -2.453, "structure_is_from": "the Materials Project"}], "energy_above_that_mixture_meV_per_atom": -381}, "measured": ["Measured on SiO2 (phase not stated): band gap 9.0 eV (indirect).", "Measured on SiO2 (amorphous, fused silica): band gap 9.0 eV (298 K).", "Measured on SiO2 (phase not stated): cohesive energy 1864.9 kJ/mol, or 6.4428 eV per atom (298 K).", "Measured on SiO2 (quartz, P3121): cohesive energy 446 kcal/mol (298 K).", "Measured: density 2.26 g/cm³ (α-tridymite).", "Measured on SiO2 (phase not stated): formation enthalpy -910.9 kJ/mol (298.15 K, solid).", "Measured on SiO2 (P3121): formation enthalpy -910.9 kJ/mol (298 K, Kubaschewski thermochemical tables).", "Measured on SiO2 (alpha, P3121): formation enthalpy -910.94 kJ/mol (298 K).", "Measured on SiO2 (P42/mnm): optical gap 8.75 eV (single crystal, 290 K, optical absorption threshold).", "Measured: volume 15.08 Å³/atom (diffraction)."], "structure": {"cell": {"a": 4.932, "b": 8.827, "c": 8.202}, "sites": [["Si", "8c", 0.0914, 0.1639, 0.0628], ["O", "4a", 0.1912, 0, 0], ["O", "4b", 0, 0.1544, 0.25], ["O", "8c", 0.1593, 0.2187, 0.549]], "relaxed_in": "r²SCAN", "before_relaxation": {"source": "a calculated one from the Materials Project", "space_group": "C222_1", "cell": {"a": 5.005, "b": 9.063, "c": 8.187}, "sites": [["Si", "8c", 0.0924, 0.1671, 0.0626], ["O", "4a", 0.1108, 0, 0], ["O", "4b", 0, 0.1703, 0.25], ["O", "8c", 0.1172, 0.2575, 0.5484]]}}, "notes_on_the_results": {"notes": ["The crystal's relaxation moved far from the starting structure.", "Through its 4 O, Si shares corners with 4 Si (Si–O–Si 144 to 174°).", "The crystal lies 9 meV per atom above another structure of this formula, a measured one (COD 9005017) in space group P3_221. That structure has a formation energy of −3.021 eV per atom and 12.6 Å³ per atom, and is listed with 9 atoms in its primitive cell. On its own mesh of k-points, that structure's gap is 6.6 eV in r²SCAN.", "No moments survive from a start with parallel spins.", "The band gap is direct, at Γ."]}, "run_times": {"relaxation_and_ground_state": ["The learned potential PET-MAD, first guess at the structure, which DFT may not use (12 atoms): 11 s on 4 vCPUs (AMD EPYC).", "r²SCAN single point, 2 runs (12 atoms): 10 s (48 k-points, spin-polarised) and 17 s (240 k-points) on 4 vCPUs (AMD EPYC).", "r²SCAN relaxation (12 atoms, 48 k-points, 13 steps): 25 s on 4 vCPUs (AMD EPYC).", "r²SCAN single point with band energies, 2 runs (12 atoms, 48 k-points): 9 s (bands at 15 k-points) and 14 s (bands at 77 k-points) on 4 vCPUs (AMD EPYC).", "Together these used 5.7 vCPU-minutes."]}}